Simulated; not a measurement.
{"material": "amorphous SiO₂/largely crystalline HfO₂ with an oxide layer of 75% Mo and 25% La", "family": "dipole layers between amorphous silica and largely crystalline hafnia", "design": {"dopant": "Mo", "codopant": "La", "share": 25}, "added_cations_1e14_per_cm2": {"La": 1.81, "Mo": 5.44}, "method": "Learned potentials made this structure. NEP89 quenched the two films, and PET-MAD relaxed them, and then, with every mass set to 25 u, melted the middle of the stack at 5000 K, held it at 3200 K for 4.5 ps, cooled it to 1400 K in 9 ps and then to 100 K, and relaxed it. r²SCAN at 500 eV (PAW, Γ point, dipole correction) then relaxed it for up to 12 steps, towards 0.12 eV/Å. Atoms tagged 0 stayed where the potentials put them, and those tagged 2 moved as one body. The undoped stacks' and crystalline oxides' values were calculated beforehand in the DFT code, with the same PAW files. A threshold shift is the vacuum step of a blank, which is the same stack with a layer of HfO₂, less this stack's.", "check_against_measurements": "This method missed its check: for six elements, differences between mean shifts were 0.32 V off, where 0.25 was allowed and predicting no change gives 0.44. That supports a large change's direction, and not its size. The other quantities are unchecked. No measured shift was compared for Mo.", "limits": "There is no silicon channel, gate metal or fixed charge, and the layer was put at the interface by hand. The potentials have no explicit long-range electrostatics. PET-MAD's energies favour large dipoles more than r²SCAN's do, so it probably exaggerates differences between layers. The slab's free faces can set its gap. The melt's height is fixed by an assumed volume for each oxide, which the added thickness mostly repeats.", "note": "This is one small glass. Its step scatters from glass to glass by 0.6 to 1.2 V, depending on the layer, so only the mean of many is a prediction. A state's shares are as the DFT code divides it among the atoms, and another division would give other shares.", "zero_of_the_shifts": "The blank only adds HfO₂ to HfO₂, which should shift nothing, yet its vacuum step lies 0.26 ± 0.05 V from that of the stack with no layer, for an unknown cause. So the zero of these shifts is unsure by about that much, and those from the blank were mostly more negative than the measured ones.", "threshold_shift_of_all_cells_V": {"mean": -0.326, "standard_error": 0.084, "cells": 125, "mean_from_the_stack_with_no_layer": -0.053}, "r2SCAN": {"vacuum_step_hafnia_less_silica_eV": -0.804, "slab_gap_eV": 2.276, "highest_filled_state_shares": {"O": 0.95, "Si": 0.0, "Hf": 0.04, "Mo": 0.01, "La": 0.0}, "lowest_empty_state_shares": {"O": 0.38, "Si": 0.0, "Hf": 0.05, "Mo": 0.57, "La": 0.0}, "threshold_shift_V": 0.257, "largest_force_left_eV_per_angstrom": 0.105, "dopants": {"La": {"effective_coordination_number": 4.69, "oxygen_bond_angstrom": 2.415, "share_of_its_oxygens_on_Si": 0.3, "share_of_its_oxygens_on_Hf": 0.3}, "Mo": {"effective_coordination_number": 4.05, "oxygen_bond_angstrom": 1.793, "share_of_its_oxygens_on_Si": 0.11, "share_of_its_oxygens_on_Hf": 0.56}}, "Si_O_Si_bridges": 45, "oxygens_on_one_Si": 6, "O_O_bonds": 0}, "structure_from_the_learned_potentials": {"cell_angstrom": [10.5, 10.5, 31.0], "elements": "O O Si Si O O O O O Si O O O Si Si Si O O Si O Si O O Si O Si O Si O O O O O O O Si Si O Si O Si Si Si O O O Si Si O Si O O O O Si O O Si O O O O O O Si O O O O O Si O Hf O O O O Hf Hf Hf O O O O O Hf O Hf O Hf O O O O Hf Hf O O Hf O O O Hf Hf Hf O O O O Hf O O Hf O O Hf Hf O O O O O O O O Hf O Hf O O O O Hf O O O Hf Hf O Hf O O Hf O O O O O O O O O O Mo O O Mo Mo O Mo Mo Mo O La O O O O O O La O O", "tags": "01011100010100111110101100111011011000000010000101000001101110110101001122121222111121212111222212121112122211222112112212211112111212212221121211111111111111111111111111111", "positions_angstrom": [[4.548, 9.423, 6.53], [9.897, 3.698, 9.45], [1.286, 8.733, 9.139], [0.427, 2.551, 9.953], [1.155, 0.712, 12.474], [3.336, 0.558, 10.827], [8.358, 1.677, 8.7], [8.595, 7.397, 7.994], [8.01, 4.345, 7.805], [4.502, 6.137, 10.542], [7.079, 8.586, 6.041], [10.009, 1.63, 10.881], [4.397, 6.359, 8.917], [4.321, 5.8, 7.42], [5.822, 8.293, 12.441], [2.209, 10.24, 11.698], [9.15, 8.79, 10.127], [4.817, 8.983, 17.535], [9.349, 5.981, 11.868], [0.946, 1.65, 8.682], [9.398, 7.378, 9.366], [2.76, 8.645, 8.452], [5.831, 1.226, 9.895], [6.62, 4.43, 12.006], [8.089, 6.135, 5.814], [7.242, 4.876, 6.461], [5.163, 9.86, 12.534], [4.271, 1.689, 10.064], [2.532, 9.343, 13.04], [6.336, 0.711, 5.558], [2.994, 5.624, 10.982], [5.849, 5.194, 10.775], [6.229, 2.314, 7.598], [1.781, 8.88, 16.25], [5.347, 4.378, 13.129], [0.662, 1.818, 7.072], [0.393, 9.435, 6.464], [3.767, 2.085, 8.532], [6.037, 2.273, 6.0], [2.039, 2.406, 6.496], [8.977, 3.139, 8.269], [6.831, 1.205, 8.598], [10.052, 1.008, 12.357], [0.237, 0.528, 6.165], [6.647, 10.227, 7.977], [4.456, 2.57, 5.859], [3.451, 2.866, 7.115], [8.707, 8.796, 11.67], [1.895, 8.942, 6.023], [1.848, 4.657, 11.655], [9.952, 2.892, 6.987], [6.951, 3.549, 5.489], [3.434, 4.455, 7.397], [9.718, 8.455, 5.871], [8.378, 7.651, 6.406], [4.278, 2.907, 11.155], [1.603, 3.38, 10.669], [3.227, 8.516, 6.878], [9.094, 10.184, 12.361], [2.66, 4.015, 12.939], [9.62, 1.962, 13.54], [3.613, 6.975, 6.55], [7.141, 2.932, 12.103], [4.792, 7.438, 11.501], [6.135, 9.835, 6.48], [8.933, 6.145, 10.306], [0.512, 7.299, 9.316], [7.123, 8.568, 11.541], [0.296, 9.447, 8.078], [5.799, 5.492, 6.854], [4.129, 3.349, 12.721], [1.423, 9.368, 10.599], [1.511, 0.106, 23.982], [5.346, 8.861, 23.503], [7.138, 8.826, 19.697], [0.143, 0.11, 25.454], [9.45, 3.038, 16.321], [9.348, 1.856, 25.082], [1.511, 7.106, 23.981], [9.348, 8.855, 25.085], [3.406, 0.367, 18.677], [10.301, 9.484, 14.607], [9.657, 8.537, 19.583], [1.706, 0.899, 15.155], [5.391, 7.109, 25.461], [5.745, 8.881, 21.211], [8.203, 0.106, 25.51], [10.348, 5.19, 21.391], [2.623, 1.856, 23.698], [5.568, 5.276, 21.211], [9.369, 3.497, 21.171], [1.635, 9.112, 19.848], [0.144, 7.109, 25.455], [8.203, 3.607, 25.509], [4.096, 8.855, 25.086], [6.76, 7.107, 23.987], [1.273, 5.268, 19.999], [0.096, 5.362, 23.497], [0.01, 1.956, 21.399], [7.871, 1.857, 23.698], [6.536, 3.587, 21.908], [9.391, 0.239, 20.948], [2.844, 3.838, 20.129], [1.511, 3.607, 23.981], [0.112, 9.007, 21.326], [8.202, 7.106, 25.511], [5.392, 0.108, 25.459], [7.872, 5.358, 23.698], [2.402, 3.804, 18.004], [8.226, 6.97, 18.96], [7.874, 8.856, 23.699], [5.392, 3.608, 25.461], [4.095, 5.356, 25.087], [5.868, 0.887, 19.435], [8.978, 6.404, 20.764], [4.096, 1.855, 25.088], [0.464, 8.693, 17.834], [1.174, 7.234, 21.776], [0.097, 8.861, 23.498], [5.345, 5.361, 23.503], [1.76, 7.048, 18.232], [0.143, 3.608, 25.453], [2.951, 3.607, 25.509], [7.192, 10.268, 17.334], [1.347, 1.734, 19.872], [5.506, 1.946, 21.28], [6.381, 6.048, 19.466], [6.76, 0.106, 23.987], [8.4, 2.01, 18.858], [6.364, 7.118, 21.908], [6.906, 3.442, 16.762], [2.951, 0.106, 25.509], [2.564, 6.956, 20.191], [0.096, 1.861, 23.496], [2.624, 8.857, 23.695], [1.423, 3.525, 21.86], [9.347, 5.356, 25.083], [6.76, 3.607, 23.987], [5.345, 1.862, 23.503], [5.094, 6.977, 18.14], [4.104, 9.842, 15.06], [2.95, 7.106, 25.508], [8.476, 10.423, 19.113], [2.623, 5.357, 23.696], [3.913, 10.054, 21.24], [1.29, 0.096, 21.884], [8.02, 5.247, 12.547], [9.418, 7.648, 17.222], [6.52, 0.183, 21.86], [3.568, 5.491, 21.354], [6.875, 7.22, 17.236], [4.39, 7.904, 19.958], [3.971, 6.066, 16.556], [5.446, 0.14, 17.802], [4.304, 1.982, 13.646], [4.986, 1.236, 16.584], [2.418, 5.464, 17.275], [8.398, 3.392, 17.656], [6.718, 0.452, 14.595], [5.035, 0.325, 14.056], [1.517, 9.795, 14.706], [2.663, 0.367, 20.239], [8.773, 5.017, 18.328], [7.818, 2.756, 14.357], [1.261, 5.449, 16.039], [9.375, 7.512, 12.485], [3.685, 5.671, 18.981], [4.901, 3.612, 20.099], [3.481, 1.956, 21.036], [6.271, 7.919, 13.928], [7.825, 8.518, 15.611], [0.359, 5.304, 12.03], [9.957, 10.394, 17.834]]}, "structure_after_r2SCAN": {"cell_angstrom": [10.5, 10.5, 31.0], "elements": "O O Si Si O O O O O Si O O O Si Si Si O O Si O Si O O Si O Si O Si O O O O O O O Si Si O Si O Si Si Si O O O Si Si O Si O O O O Si O O Si O O O O O O Si O O O O O Si O Hf O O O O Hf Hf Hf O O O O O Hf O Hf O Hf O O O O Hf Hf O O Hf O O O Hf Hf Hf O O O O Hf O O Hf O O Hf Hf O O O O O O O O Hf O Hf O O O O Hf O O O Hf Hf O Hf O O Hf O O O O O O O O O O Mo O O Mo Mo O Mo Mo Mo O La O O O O O O La O O", "tags": "01011100010100111110101100111011011000000010000101000001101110110101001122121222111121212111222212121112122211222112112212211112111212212221121211111111111111111111111111111", "positions_angstrom": [[4.548, 9.423, 6.53], [9.888, 3.677, 9.466], [1.286, 8.733, 9.139], [0.43, 2.54, 9.962], [1.151, 0.618, 12.486], [3.324, 0.627, 10.784], [8.358, 1.677, 8.7], [8.595, 7.397, 7.994], [8.01, 4.345, 7.805], [4.524, 6.148, 10.536], [7.079, 8.586, 6.041], [10.048, 1.579, 10.88], [4.397, 6.359, 8.917], [4.321, 5.8, 7.42], [5.874, 8.339, 12.336], [2.26, 10.257, 11.647], [9.216, 8.811, 10.103], [5.314, 9.167, 17.284], [9.381, 5.991, 11.865], [0.946, 1.65, 8.682], [9.405, 7.382, 9.359], [2.76, 8.645, 8.452], [5.841, 1.242, 9.894], [6.646, 4.469, 11.991], [8.089, 6.135, 5.814], [7.242, 4.876, 6.461], [5.293, 9.927, 12.337], [4.293, 1.732, 10.05], [2.735, 9.414, 12.959], [6.336, 0.711, 5.558], [3.021, 5.617, 10.98], [5.896, 5.232, 10.749], [6.229, 2.314, 7.598], [2.132, 9.03, 16.058], [5.364, 4.443, 13.091], [0.662, 1.818, 7.072], [0.393, 9.435, 6.464], [3.767, 2.085, 8.532], [6.037, 2.273, 6.0], [2.039, 2.406, 6.496], [8.977, 3.139, 8.269], [6.831, 1.205, 8.598], [10.052, 0.961, 12.36], [0.237, 0.528, 6.165], [6.647, 10.227, 7.977], [4.456, 2.57, 5.859], [3.451, 2.866, 7.115], [8.711, 8.783, 11.621], [1.895, 8.942, 6.023], [1.876, 4.654, 11.658], [9.952, 2.892, 6.987], [6.951, 3.549, 5.489], [3.434, 4.455, 7.397], [9.718, 8.455, 5.871], [8.378, 7.651, 6.406], [4.308, 2.968, 11.111], [1.599, 3.374, 10.682], [3.227, 8.516, 6.878], [9.066, 10.154, 12.363], [2.692, 4.002, 12.927], [9.645, 1.936, 13.525], [3.613, 6.975, 6.55], [7.158, 2.971, 12.088], [4.793, 7.458, 11.48], [6.135, 9.835, 6.48], [8.944, 6.157, 10.31], [0.512, 7.299, 9.316], [7.156, 8.487, 11.375], [0.296, 9.447, 8.078], [5.799, 5.492, 6.854], [4.176, 3.379, 12.689], [1.454, 9.358, 10.595], [1.968, 0.297, 23.714], [5.802, 9.052, 23.235], [7.553, 9.01, 19.421], [0.599, 0.301, 25.187], [9.722, 3.215, 16.106], [9.805, 2.047, 24.815], [1.967, 7.298, 23.713], [9.805, 9.046, 24.817], [3.859, 0.537, 18.398], [10.493, 9.596, 14.572], [10.066, 8.718, 19.382], [1.95, 1.052, 15.008], [5.848, 7.3, 25.193], [6.178, 9.068, 20.952], [8.659, 0.297, 25.243], [10.81, 5.374, 21.137], [3.08, 2.047, 23.431], [6.004, 5.466, 20.965], [9.83, 3.684, 20.921], [2.065, 9.298, 19.583], [0.6, 7.3, 25.188], [8.659, 3.798, 25.242], [4.552, 9.046, 24.818], [7.216, 7.298, 23.719], [1.721, 5.449, 19.74], [0.552, 5.553, 23.23], [0.475, 2.152, 21.133], [8.328, 2.048, 23.431], [6.99, 3.771, 21.639], [9.861, 0.431, 20.709], [3.298, 4.033, 19.824], [1.967, 3.798, 23.714], [0.568, 9.205, 21.083], [8.659, 7.297, 25.244], [5.848, 0.299, 25.192], [8.328, 5.548, 23.43], [2.843, 4.006, 17.718], [8.65, 7.156, 18.737], [8.33, 9.047, 23.431], [5.848, 3.799, 25.193], [4.552, 5.547, 24.819], [6.304, 1.098, 19.166], [9.434, 6.578, 20.523], [4.552, 2.046, 24.82], [0.855, 8.863, 17.649], [1.636, 7.424, 21.515], [0.553, 9.052, 23.231], [5.802, 5.552, 23.236], [2.172, 7.2, 17.965], [0.599, 3.799, 25.186], [3.407, 3.798, 25.242], [7.659, 10.504, 17.082], [1.798, 1.903, 19.581], [5.955, 2.135, 21.022], [6.816, 6.22, 19.217], [7.217, 0.296, 23.72], [8.836, 2.198, 18.693], [6.817, 7.312, 21.642], [7.226, 3.661, 16.721], [3.407, 0.297, 25.242], [3.002, 7.133, 19.928], [0.552, 2.052, 23.229], [3.081, 9.048, 23.427], [1.88, 3.704, 21.588], [9.804, 5.547, 24.816], [7.216, 3.798, 23.719], [5.801, 2.053, 23.235], [5.536, 7.141, 17.882], [4.366, 9.917, 14.934], [3.406, 7.297, 25.241], [8.92, 10.611, 18.892], [3.08, 5.548, 23.429], [4.372, 10.254, 20.968], [1.769, 0.291, 21.614], [8.058, 5.262, 12.553], [9.801, 7.838, 17.032], [6.972, 0.372, 21.584], [4.008, 5.677, 21.08], [7.304, 7.334, 16.976], [4.829, 8.074, 19.71], [4.429, 6.268, 16.291], [5.903, 0.335, 17.545], [4.419, 2.008, 13.566], [5.406, 1.416, 16.313], [2.862, 5.668, 16.985], [8.781, 3.587, 17.512], [6.948, 0.514, 14.355], [5.248, 0.379, 13.881], [1.72, 9.949, 14.574], [3.112, 0.558, 19.961], [9.245, 5.194, 18.14], [7.905, 2.865, 14.356], [1.76, 5.609, 15.7], [9.392, 7.529, 12.477], [4.115, 5.85, 18.71], [5.343, 3.808, 19.84], [3.926, 2.137, 20.747], [6.398, 8.06, 13.814], [8.178, 8.655, 15.344], [0.394, 5.326, 12.022], [10.425, 10.603, 17.661]]}, "run_times": ["melt and quench of 2 cells with the learned potential PET-MAD, 64 runs (173 atoms): 2,351 to 5,609 s each on 4 vCPUs (AMD EPYC, Intel Xeon).", "r²SCAN relaxation, 127 runs (173 atoms): 161 to 933 s each on 16 vCPUs (AMD EPYC, Intel Xeon).", "HSE06 single point, 4 runs (173 atoms): 524 to 1,061 s each on 16 vCPUs (AMD EPYC, Intel Xeon)."]}